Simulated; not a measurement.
{"formula": "PbF2", "space_group": "Fm-3m", "property": "spin–orbit splittings at the band edges", "method": {"name": "r²SCAN with spin–orbit coupling", "program": "dft", "known_error": "In our tests on 11 semiconductors with no atom heavier than tellurium, r²SCAN's split-off energies were typically 5% under the measured ones (in Carrier and Wei, arXiv:cond-mat/0403409), while its gaps are usually too narrow, and its spin splittings have had only one test against measurement (Sakano et al., arXiv:1205.3005)."}, "notes": ["The bands, and so the gap, were made self-consistent with spin–orbit coupling, with no atom moved.", "The crystal has an inversion, which with time reversal keeps every level twofold, so no band's spins are split.", "The remaining notes are on the crystal's structure and ground state.", "Without spin–orbit coupling, the gap in r²SCAN of a halide of Tl or Pb is typically about 10% too narrow.", "With spin–orbit coupling a gap in r²SCAN is usually too narrow, so it needn't be nearer the real one than the gap without."], "values": {"r²SCAN_gap_without_the_coupling_eV": 4.93, "r²SCAN_gap_with_the_coupling_eV": 4.52, "valence_top_at": "W", "conduction_bottom_at": "X", "valence_spin_splitting_meV": 0, "valence_spin_splitting_coefficient_α_eV_Å": 0, "conduction_spin_splitting_meV": 0, "conduction_spin_splitting_coefficient_α_eV_Å": 0}, "measured": ["The measured band gap is 5.84 eV, a direct gap, at 298 K, from the exciton line shape, taken here to be of the form with space group Fm-3m (Findley et al., Physical Review B, 1983).", "A measured gap includes the effects of vibrations and of spin–orbit coupling, which usually narrow it, and an optical one is lower again by the exciton's binding. Where the gap is indirect, a value that isn't said to be direct or indirect may be the lowest direct gap.", "Measured: band gap 5.0 eV (CaF2 type, approximate).", "Measured: band gap 5.0 eV (cubic)."], "structure": {"cell": {"a": 5.921}, "sites": [["Pb", "4a", 0, 0, 0], ["F", "8c", 0.25, 0.25, 0.25]], "relaxed_in": "r²SCAN", "starting_structure": "a measured one from the Crystallography Open Database"}, "ground_state": {"method": "r²SCAN", "program": "dft", "energy_above_hull_meV_per_atom": 0, "magnetic_order": "none"}, "notes_on_the_results": {"notes": ["Without the coupling, neither edge is a threefold level that lies clear of the other bands, so no split-off energy is given."]}, "run_times": {"this_property": ["r²SCAN+SOC single point with band energies (3 atoms, 6×6×6 k-mesh, with a search for the band edges over many further k-points): 6 s on 4 vCPUs (AMD EPYC)."]}}